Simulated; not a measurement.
{"formula": "Cs3RbW2S8", "space_group": "P-3m1", "property": "band gap", "method": {"name": "HSE06, without phonons or spin–orbit coupling, but for the values that name the coupling", "program": "dft", "known_error": "In our tests on 150 semiconductors to which it gave 1 to 4 eV, HSE06 missed the measured gap by 0.3 eV on average, and was up to about 1 eV too narrow in ionic ones."}, "notes": ["The change that spin–orbit coupling makes to the gap is from HSE06 made self-consistent with it."], "structure": {"cell": {"a": 7.425, "c": 10.076}, "sites": [["Cs", "1a", 0, 0, 0], ["Cs", "2d", "1/3", "2/3", 0.352], ["Rb", "1b", 0, 0, 0.5], ["W", "2d", "1/3", "2/3", 0.7938], ["S", "2d", "1/3", "2/3", 1.0086], ["S", "6i", 0.1732, 0.8268, 0.7179]], "relaxed_in": "r²SCAN+rVV10", "starting_structure": "a calculated one from the Alexandria database"}, "values": {"band_gap_eV": 3.05, "gap_type": "indirect, but nearly direct", "valence_top_at": "Γ", "conduction_bottom_at": "M", "least_direct_gap_eV": 3.06, "least_direct_gap_at": "M", "band_gap_with_spin_orbit_eV": 3.03, "least_direct_gap_with_spin_orbit_eV": 3.05}, "ground_state": {"method": "r²SCAN+rVV10", "program": "dft", "energy_above_hull_meV_per_atom": 64, "band_gap_eV": 2.44, "band_gap_with_spin_orbit_eV": 2.41, "magnetic_order": "none"}, "run_times": {"this_property": ["HSE06 single point with band energies, 2 runs (14 atoms): 13 s (9 k-points, bands at 1 k-point) and 29 s (18 k-points, bands at 3 k-points) on 16 vCPUs (Intel Xeon).", "HSE06+SOC single point with band energies (14 atoms, 9 k-points, bands at 1 k-point): 83 s on 16 vCPUs (Intel Xeon).", "Together these used 33 vCPU-minutes."]}}